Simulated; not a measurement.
{"formula": "BaAg3Zn", "space_group": "P6_3/mmc", "property": "relaxed structure and formation energy", "method": {"name": "r²SCAN", "program": "dft", "known_error": "On alloys and other crystals with few anions or none in our tests, it missed measured formation enthalpies by 0.05 eV per atom and volumes by 1.5% on average. Its competing phases and elements may have used any of our builds. Put on one zero, their energies agreed within 0.13 meV per atom in nine of ten, but about one magnetic run in fifty ended in another state."}, "notes": ["A learned potential took the relaxation's first steps, and DFT finished it. No distortion of lower symmetry was looked for, except any that an order of spins or orbitals brings, so the crystal may be unstable against one.", "The hull is built from a list of measured and predicted phases of these elements, in the same method. Most of those were relaxed by a learned potential and then loosely by DFT, which in a few left the potential's cell as it was.", "In our tests the cohesive energies of 22 transition metals missed by 0.4 eV per atom on average, and a compound carries its elements' errors in proportion.", "The states at the Fermi level are averaged over about 0.1 eV.", "The formation energy is relative to bcc Ba, fcc Ag and hcp Zn.", "Our list of phases has no other structure of this formula, so none was compared."], "structure": {"cell": {"a": 6.741, "c": 6.014}, "sites": [["Ba", "2c", "1/3", "2/3", 0.25], ["Ag", "6h", 0.8087, 0.6174, 0.25], ["Zn", "2a", 0, 0, 0]], "relaxed_in": "r²SCAN", "before_relaxation": {"source": "a calculated one from the Alexandria database", "space_group": "P6_3/mmc", "cell": {"a": 6.88, "c": 5.977}, "sites": [["Ba", "2c", "1/3", "2/3", 0.25], ["Ag", "6h", 0.8079, 0.6158, 0.25], ["Zn", "2a", 0, 0, 0]]}}, "values": {"formation_energy_eV_per_atom": -0.124, "energy_above_hull_meV_per_atom": 102, "cohesive_energy_eV_per_atom": 2.55, "band_gap_eV": 0.0, "states_at_fermi_level_per_eV_per_atom": 0.4, "unenhanced_sommerfeld_coefficient_mJ_per_K2_per_mol_of_atoms": 0.95, "density_g_per_cm3": 7.39, "volume_Å3_per_atom": 23.66, "magnetic_order": "none", "dimensions_of_bonding": 3, "is_polar": false, "nearest_neighbours_Å": {"Ag–Zn": 2.69, "Ba–Ag": 3.38}, "neighbours": {"Ba": "12 Ag (6 at 3.38 and 6 at 3.43 Å) [anticuboctahedron]", "Ag": "2 Zn at 2.69 Å, 2 Ag at 2.87 Å and 4 Ba (2 at 3.38 and 2 at 3.43 Å)", "Zn": "6 Ag at 2.69 Å and 2 Zn at 3.01 Å"}, "lowest_mixture_of_other_formulas": [{"formula": "BaAg3Zn2", "space_group": "Cmcm", "share_of_atoms": 0.6, "formation_energy_eV_per_atom": -0.225, "structure_is_from": "OQMD"}, {"formula": "BaAg2", "space_group": "P6/mmm", "share_of_atoms": 0.2, "formation_energy_eV_per_atom": -0.291, "structure_is_from": "the Materials Project"}, {"formula": "BaAg5", "space_group": "P6/mmm", "share_of_atoms": 0.2, "formation_energy_eV_per_atom": -0.164, "structure_is_from": "the Materials Project"}], "energy_above_that_mixture_meV_per_atom": 102}, "notes_on_the_results": {"notes": ["The BaAg₂ in the mixture lies 7 meV per atom below a measured form, which is in space group Imma (COD 2009180).", "No lower state came from starting with parallel spins."]}, "run_times": {"relaxation_and_ground_state": ["The learned potential PET-MAD, first guess at the structure, which DFT may not use (10 atoms): 16 s on 4 vCPUs (AMD EPYC).", "r²SCAN single point, 5 runs (10 atoms): from 9 s (162 k-points, light settings) to 26 s (4×4×4 k-mesh, spin-polarised) on 4 vCPUs (Intel Xeon), summing to 85 s.", "r²SCAN relaxation, 2 runs (10 atoms): 6 s (6×6×6 k-mesh, 5 steps) and 9 s (576 k-points, 4 steps) on 16 vCPUs (AMD EPYC).", "r²SCAN single point with band energies (10 atoms, 252 k-points, bands at 102 k-points): 17 s on 16 vCPUs (Intel Xeon).", "Together these used 15 vCPU-minutes."]}}